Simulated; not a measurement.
{"formula": "CdGa2Cl4", "space_group": "Pbam", "property": "band gap", "method": {"name": "HSE06, without phonons or spin–orbit coupling, but for the values that name the coupling", "program": "dft", "known_error": "In our tests on 31 oxides and halides of Zn, Cd, Ga, In, Ge, Sn or Sb, HSE06's gap was nearly always narrower than the measured one, by 0.55 eV on average."}, "notes": ["Coordinates of k are in the reciprocal axes of the conventional cell."], "structure": {"cell": {"a": 8.288, "b": 11.5, "c": 3.913}, "sites": [["Cd", "2a", 0, 0, 0], ["Ga", "4h", 0.1118, 0.3127, 0.5], ["Cl", "4g", 0.1444, 0.8004, 0], ["Cl", "4h", 0.1876, 0.0778, 0.5]], "relaxed_in": "r²SCAN+rVV10", "starting_structure": "a calculated one from the Alexandria database"}, "values": {"band_gap_eV": 3.4, "gap_type": "direct", "valence_top_at": "zone-boundary point k = (0, 0, 0.5)", "conduction_bottom_at": "zone-boundary point k = (0, 0, 0.5)", "least_direct_gap_eV": 3.4, "band_gap_with_spin_orbit_eV": 3.39}, "ground_state": {"method": "r²SCAN+rVV10", "program": "dft", "energy_above_hull_meV_per_atom": 109, "band_gap_eV": 2.87, "magnetic_order": "none"}, "notes_on_the_results": {"notes": ["The valence bands are as high at Γ, to within 0.01 eV.", "The gap with spin–orbit coupling is HSE06's, less the 0.01 eV that the coupling takes from the gap in r²SCAN on this structure."]}, "run_times": {"this_property": ["HSE06 single point with band energies (14 atoms, 30 k-points, bands at 3 k-points): 23 s on 16 vCPUs (Intel Xeon).", "r²SCAN single point, 2 runs (14 atoms): 12 s (24 k-points) and 22 s (120 k-points) on 4 vCPUs (Intel Xeon).", "r²SCAN single point with band energies (14 atoms, 24 k-points, bands at 53 k-points): 9 s on 16 vCPUs (Intel Xeon).", "r²SCAN single point with band energies (14 atoms, 24 k-points, bands at 8 k-points): 12 s on 4 vCPUs (Intel Xeon).", "r²SCAN+SOC single point with band energies (14 atoms, 24 k-points, with a search for the band edges over many further k-points): 21 s on 16 vCPUs (Intel Xeon).", "Together these used 17 vCPU-minutes.", "Of these, the runs added for a study of the band edges with spin–orbit coupling (methods run: r²SCAN, r²SCAN+SOC) used 11 vCPU-minutes.", "A calculation may also rest on runs that weren't added for it."]}}